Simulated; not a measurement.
{"series": "Interstitial Pd at the 90° Shockley partial (single period) in diamond-cubic elements", "what_changes": "the host", "about": "These values are gathered from the members' own records, and the series may have further members that aren't given here. A pair of members is compared in the methods that have both. The methods disagree on it if two put it in opposite orders, each by more than any stated margin, and it's otherwise too close to tell if one is within that margin. Signs are counted likewise. A percentage is null where the mean size is within the margin. Agreement between methods doesn't show that they're right.", "quantities": [{"quantity": "the binding energy at the best place found, with the Fermi level at mid-gap unless a note says otherwise, in eV (positive for attraction)", "methods_and_checks": ["Plane-wave PAW DFT, on periodic arrays of dislocations 1 to 4 nm apart. r²SCAN relaxed the structures, and the other methods are single points. This kind of calculation missed its small check against measurements. In Si, r²SCAN binds neutral O 44% and neutral B 90% more strongly than measured, and neutral Au 53% more weakly, though measurements average over sites. A weaker check of sites, mostly against images of nitride alloys, passed with 9 of 10: in eight cases in GaN, AlN and diamond (four from one experiment) r²SCAN puts the solute on the observed side of the core, as its size alone would, and in GaN it picks the dislocation that gathers more Al, but not the one that gathers more Mg. Binding energies in other hosts, and the charge levels, are unchecked."], "members": [{"member": "Si", "note": "Its record lists doubts.", "r²SCAN": 0.85, "HSE06": 0.85, "dielectric-dependent r²SCAN hybrid": 0.86}, {"member": "Ge", "note": "Its record lists doubts.", "r²SCAN": 0.92, "HSE06": 0.89, "dielectric-dependent r²SCAN hybrid": 0.91}], "agreement": {"margin": 0.03, "all methods": {"on_each_member's_sign": {"agree": 2, "disagree": 0}, "on_each_pair's_order": {"agree": 1, "disagree": 0}}, "HSE06 against r²SCAN": {"on_each_member's_sign": {"agree": 2, "disagree": 0}, "on_each_pair's_order": {"agree": 1, "disagree": 0}, "mean_difference": -0.015, "mean_absolute_difference_as_percent_of_the_mean_size": 1.7, "mean_absolute_difference_in_changes_between_members_as_percent_of_their_mean_size": 42.9}, "dielectric-dependent r²SCAN hybrid against r²SCAN": {"on_each_member's_sign": {"agree": 2, "disagree": 0}, "on_each_pair's_order": {"agree": 1, "disagree": 0}, "mean_difference": 0.0, "mean_absolute_difference_as_percent_of_the_mean_size": 1.1, "mean_absolute_difference_in_changes_between_members_as_percent_of_their_mean_size": 28.6}}}]}